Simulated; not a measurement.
{"formula": "Y2Pd2Pt4B", "space_group": "I4/mmm", "property": "Bader charges", "method": {"name": "r²SCAN, with Bader's analysis of the density", "program": "our DFT code", "known_error": "In our tests on over 100 crystals, our DFT code's and VASP's mean charges of an element differed by 0.01 e in the median, and by about 0.3 e at most, in perchlorates, where our DFT code's match a calculation with all the electrons."}, "notes": ["A Bader charge is not an oxidation state: in a salt it's usually smaller, and in an alloy it also counts how the atoms share the space.", "Our own script averages the atoms' charges, and gives any maximum of the density on a bond between two like atoms of a non-metal or metalloid to those atoms.", "Electrons between the atoms, as in an electride, count as an atom's unless the density has a maximum there.", "The values leave out spin–orbit coupling."], "values": {"mean_charges_e": {"Y": 1.84, "Pd": -0.39, "Pt": -0.81, "B": 0.35}, "mean_basin_volumes_Å3": {"Y": 13.0, "Pd": 17.2, "Pt": 20.0, "B": 5.9}}, "structure": {"cell": {"a": 5.849, "c": 8.558}, "sites": [["Y", "4d", 0, 0.5, 0.25], ["Pd", "4e", 0, 0, 0.2599], ["Pt", "8h", 0.2553, 0.2553, 0], ["B", "2a", 0, 0, 0]], "relaxed_in": "r²SCAN", "starting_structure": "a calculated one from the Alexandria database"}, "ground_state": {"method": "r²SCAN", "program": "our DFT code", "energy_above_hull_meV_per_atom": 0, "magnetic_order": "none"}, "run_times": {"this_property": ["Our DFT code, r²SCAN single point with Bader charges (9 atoms, 600 k-points): 24 s on 4 vCPUs (AMD EPYC)."]}}